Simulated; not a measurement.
{"formula": "BaLaAg10", "space_group": "Pmmm", "property": "relaxed structure and formation energy", "method": {"name": "r²SCAN", "program": "dft", "known_error": "On alloys and other crystals with few anions or none in our tests, it missed measured formation enthalpies by 0.05 eV per atom and volumes by 1.5% on average. Its competing phases and elements may have used any of our builds. Put on one zero, their energies agreed within 0.13 meV per atom in nine of ten, but about one magnetic run in fifty ended in another state."}, "notes": ["A learned potential took the relaxation's first steps, and DFT finished it. No distortion of lower symmetry was looked for, except any that an order of spins or orbitals brings, so the crystal may be unstable against one.", "The hull is built from a list of measured and predicted phases of these elements, in the same method. Most of those were relaxed by a learned potential and then loosely by DFT, which in a few left the potential's cell as it was.", "In our tests the cohesive energies of 22 transition metals missed by 0.4 eV per atom on average, and a compound carries its elements' errors in proportion.", "The states at the Fermi level are averaged over about 0.1 eV.", "A label such as Ag1 counts that element's sites, in the structure's order.", "The formation energy is relative to bcc Ba, double hcp La and fcc Ag.", "Our list of phases has no other structure of this formula, so none was compared."], "values": {"formation_energy_eV_per_atom": -0.16, "energy_above_hull_meV_per_atom": 21, "cohesive_energy_eV_per_atom": 3.05, "band_gap_eV": 0.0, "states_at_fermi_level_per_eV_per_atom": 0.47, "unenhanced_sommerfeld_coefficient_mJ_per_K2_per_mol_of_atoms": 1.12, "density_g_per_cm3": 8.54, "volume_Å3_per_atom": 21.96, "magnetic_order": "none", "dimensions_of_bonding": 3, "is_polar": false, "nearest_neighbours_Å": {"Ag–Ag": 2.8, "La–Ag": 3.24, "Ba–Ag": 3.35}, "neighbours": {"Ba": "18 Ag at 3.35 to 3.76 Å", "La": "18 Ag at 3.24 to 3.69 Å", "Ag1": "8 Ag (4 at 2.80 and 4 at 2.81 Å) and 4 La at 3.69 Å [icosahedron]", "Ag2": "8 Ag (4 at 2.88 and 4 at 2.93 Å) and 4 Ba at 3.69 Å [icosahedron]", "Ag3": "9 Ag (6 at 2.80 to 2.85 and 3 at 3.19 to 3.31 Å), 2 La at 3.29 Å and 1 Ba at 3.37 Å", "Ag4": "9 Ag (6 at 2.83 to 2.88 and 3 at 3.31 to 3.45 Å), 1 La at 3.24 Å and 2 Ba at 3.35 Å", "Ag5": "8 Ag at 2.81 to 2.95 Å, 2 La at 3.61 Å and 2 Ba at 3.76 Å [icosahedron]"}, "lowest_mixture_of_other_formulas": [{"formula": "BaAg5", "space_group": "P6/mmm", "share_of_atoms": 0.415, "formation_energy_eV_per_atom": -0.164, "structure_is_from": "the Materials Project"}, {"formula": "La14Ag51", "space_group": "P-6", "share_of_atoms": 0.387, "formation_energy_eV_per_atom": -0.253, "structure_is_from": "the Materials Project"}, {"formula": "BaAg13", "space_group": "Fm-3c", "share_of_atoms": 0.198, "formation_energy_eV_per_atom": -0.075, "structure_is_by_analogy": true}], "energy_above_that_mixture_meV_per_atom": 21}, "structure": {"cell": {"a": 4.611, "b": 5.755, "c": 9.932}, "sites": [["Ba", "1a", 0, 0, 0], ["La", "1g", 0, 0.5, 0.5], ["Ag", "1d", 0.5, 0, 0.5], ["Ag", "1f", 0.5, 0.5, 0], ["Ag", "2q", 0, 0, 0.3392], ["Ag", "2r", 0, 0.5, 0.1735], ["Ag", "4v", 0.5, 0.2562, 0.259]], "relaxed_in": "r²SCAN", "before_relaxation": {"source": "a calculated one from the Alexandria database", "space_group": "Pmmm", "cell": {"a": 4.713, "b": 5.761, "c": 10.013}, "sites": [["Ba", "1a", 0, 0, 0], ["La", "1g", 0, 0.5, 0.5], ["Ag", "1d", 0.5, 0, 0.5], ["Ag", "1f", 0.5, 0.5, 0], ["Ag", "2q", 0, 0, 0.341], ["Ag", "2r", 0, 0.5, 0.1766], ["Ag", "4v", 0.5, 0.2546, 0.2578]]}}, "notes_on_the_results": {"notes": ["The relaxed crystal is itself among the listed phases, one from Alexandria.", "No lower state came from starting with parallel spins."]}, "run_times": {"relaxation_and_ground_state": ["The learned potential PET-MAD, first guess at the structure, which DFT may not use (12 atoms): 25 s on 4 vCPUs (Intel Xeon).", "r²SCAN single point, 4 runs (12 atoms): from 17 s (120 k-points, light settings) to 33 s (120 k-points, spin-polarised, light settings) on 4 vCPUs (Intel Xeon), summing to 1.7 min.", "r²SCAN single point (12 atoms, 336 k-points): 7 s on 16 vCPUs (AMD EPYC).", "r²SCAN relaxation (12 atoms, 144 k-points, 5 steps): 8 s on 16 vCPUs (AMD EPYC).", "r²SCAN single point with band energies (12 atoms, 180 k-points, bands at 177 k-points): 16 s on 16 vCPUs (AMD EPYC).", "Together these used 17 vCPU-minutes."]}}